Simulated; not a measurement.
{"formula": "NaCaPS4", "space_group": "P2_1/m", "property": "electric field gradients and quadrupole couplings", "method": {"name": "r²SCAN", "program": "dft", "known_error": "In our tests on 74 crystals, 83 quadrupole couplings of various elements lay typically 10% from the measured ones, and within 25% four times in five, though small ones can be far off."}, "notes": ["The gradients are for atoms at rest. Vzz is the tensor's principal value of largest size. A coupling is the size of eQVzz/h, for the isotope's tabulated quadrupole moment Q (Stone, IAEA, INDC(NDS)-0833, 2021). A site's number counts its element's sites in the structure's order.", "The remaining notes are on the crystal's structure and ground state.", "The gap in r²SCAN is typically 20 to 30% too narrow, by our tests."], "structure": {"cell": {"a": 6.461, "b": 6.564, "c": 7.938, "beta": 105.6}, "sites": [["Na", "2e", 0.2316, 0.25, 0.052], ["Ca", "2e", 0.2309, 0.25, 0.553], ["P", "2e", 0.7759, 0.25, 0.6937], ["S", "2e", 0.5816, 0.25, 0.8559], ["S", "2e", 0.6107, 0.25, 0.4358], ["S", "4f", 0.0185, 0.5051, 0.2579]], "relaxed_in": "r²SCAN", "starting_structure": "a calculated one from the Alexandria database"}, "values": {"sites": {"Na": {"Vzz_1e21_V_per_m2": 0.5, "asymmetry": 0.15, "Vzz_axis": "at 73° to its shortest bond (to S)", "isotope": "23Na", "quadrupole_coupling_size_MHz": 1.25, "highest_NQR_line_MHz": 0.629}, "Ca": {"Vzz_1e21_V_per_m2": 1.74, "asymmetry": 0.76, "isotope": "43Ca", "quadrupole_coupling_size_MHz": 1.71, "highest_NQR_line_MHz": 0.344}, "P": {"Vzz_1e21_V_per_m2": -0.34, "asymmetry": 0.29}, "S1": {"Vzz_1e21_V_per_m2": 18.6, "asymmetry": 0.03, "isotope": "33S", "quadrupole_coupling_size_MHz": 31.2, "highest_NQR_line_MHz": 15.6}, "S2": {"Vzz_1e21_V_per_m2": 18.3, "asymmetry": 0.03, "isotope": "33S", "quadrupole_coupling_size_MHz": 30.8, "highest_NQR_line_MHz": 15.4}, "S3": {"Vzz_1e21_V_per_m2": 17.9, "asymmetry": 0.02, "isotope": "33S", "quadrupole_coupling_size_MHz": 30.0, "highest_NQR_line_MHz": 15.0}}}, "ground_state": {"method": "r²SCAN", "program": "dft", "energy_above_hull_meV_per_atom": 0, "magnetic_order": "none"}, "run_times": {"this_property": ["r²SCAN single point with electric field gradients (14 atoms, 120 k-points): 8 s on 4 vCPUs (AMD EPYC)."]}}